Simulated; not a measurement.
{"formula": "Cs3K2P4", "space_group": "C2/m", "property": "effective masses", "method": {"name": "r²SCAN+rVV10 without spin–orbit coupling or phonons, as the bare bands' conductivity masses, averaged over each edge's carriers at 300 K", "program": "The DFT code and BoltzTraP2 26.3.1", "known_error": "We have no test on magnets, whose masses depend strongly on the functional."}, "notes": ["A carrier's mass is the harmonic mean over directions.", "The distance to the next band is the least at one k-point, among the states within 0.1 eV of the edge.", "The masses are averaged over magnetic domains.", "The moments are held in their order, which a real crystal may have lost at 300 K. Another order, even of nearly the same energy, can halve or double a heavy mass.", "The remaining notes are on the crystal's structure and ground state.", "r²SCAN+rVV10 can choose the wrong magnetic order, or give one to a crystal that really has none."], "caution": "Some of these results are doubtful; see the notes after them.", "values": {"electron_mass_mₑ": 0.97, "electron_masses_by_direction_mₑ": {"at 2° from c": 0.41, "along b": 2.8, "at 2° from the normal to the bc plane": 3.3}, "electron_density_of_states_mass_mₑ": 1.6, "effective_density_of_conduction_states_at_300_K_per_cm3": 5.2e+19, "distance_to_the_next_conduction_band_of_its_spin_eV": 0.6, "hole_mass_mₑ": 2.4, "hole_masses_by_direction_mₑ": {"at 3° from c": 1.2, "along b": 3.4, "at 3° from the normal to the bc plane": 8.2}, "hole_density_of_states_mass_mₑ": 4.5, "effective_density_of_valence_states_at_300_K_per_cm3": 2.4e+20, "distance_to_the_next_valence_band_of_its_spin_eV": 0.4}, "structure": {"cell": {"a": 11.687, "b": 5.296, "c": 10.55, "beta": 114.65}, "sites": [["Cs", "2a", 0, 0, 0], ["Cs", "4i", 0.2427, 0, 0.8307], ["K", "4i", 0.1189, 0, 0.4196], ["P", "4i", 0.4166, 0, 0.3981], ["P", "4i", 0.4761, 0, 0.2278]], "relaxed_in": "r²SCAN+rVV10", "starting_structure": "a calculated one from the Open Quantum Materials Database"}, "ground_state": {"method": "r²SCAN+rVV10", "program": "dft", "energy_above_hull_meV_per_atom": 13, "magnetic_order": "antiferromagnetic"}, "notes_on_the_results": {"notes": ["The gap of these bands, 0.20 eV, is well under HSE06's, 0.60, so their edges may be other states than the real ones, or have other shapes.", "The magnetic cell is twice as large as the crystal's primitive cell. That folds the bands, so the next band can be the same one, brought from another wavevector.", "The remaining notes are on the crystal's structure and ground state.", "In r²SCAN+rVV10, a gap as narrow as this crystal's is often half the real one, or less."]}, "run_times": {"this_property": ["r²SCAN+rVV10 single point with band energies, 7 runs (18 atoms, 144 k-points, spin-polarised): from 48 s (bands at 1 k-point) to 2.8 min (bands at 320 k-points) on 16 vCPUs (Intel Xeon), summing to 14 min.", "BoltzTraP2, band interpolation and Boltzmann transport (18 atoms, 8 bands, 684 irreducible k-points): 28 s on 4 vCPUs (AMD EPYC).", "Together these used 3.9 vCPU-hours."]}}